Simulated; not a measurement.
{"formula": "SrRuO3", "space_group": "I4/mcm", "property": "dilute substitutional solute", "of": {"solute": "Pt"}, "method": {"name": "r²SCAN supercell, relaxed in a fixed cell and corrected for its strain", "program": "dft", "known_error": "In pure non-magnetic metals, plain r²SCAN missed 22 measured heats of solution by 0.13 eV on average and up to 0.5, 32 changes of volume by 0.6 Å³ and up to 3.8, with transition metals' the worst, and 18 bindings with a vacancy by 0.07 eV and up to 0.2, and all three heats at saturation were 0.3 to 0.7 eV too high; no compound was checked; no magnet was checked in this functional."}, "notes": ["One atom of Pt took the place of one of Ru or Sr or O in a ferromagnetic supercell of 60 atoms that repeats every 9.6 Å, and the atoms were relaxed in the fixed cell. Each of four unlike sites was calculated.", "An element's sites are numbered in the order in which the structure lists them.", "The remaining notes are on the crystal's structure and ground state.", "A real form can lie above another if it is made at high pressure or temperature. DFT can also misrank two forms, as r²SCAN puts rutile above anatase, and hcp Co above bcc.", "Without a U, r²SCAN can turn an insulating oxide or halide with moments into a metal.", "r²SCAN can give a metal moments that are too large, or that the real one lacks, and can choose the wrong order."], "caution": "The crystal's structure or ground state is in some doubt; see the notes after the results.", "values": {"replaces": "Ru", "heat_of_solution_from_its_element_eV": 1.05, "chemical_potential_of_the_replaced_atom_for_that_heat_from_its_element_eV": -1.12, "heat_of_solution_at_saturation_eV": 1.05, "change_of_volume_Å3_per_solute_atom": 2.2}, "structure": {"cell": {"a": 5.519, "c": 7.965}, "sites": [["Sr", "4b", 0, 0.5, 0.25], ["Ru", "4c", 0, 0, 0], ["O", "4a", 0, 0, 0.25], ["O", "8h", 0.2059, 0.7059, 0]], "relaxed_in": "r²SCAN", "starting_structure": "a calculated one from the Materials Project"}, "ground_state": {"method": "r²SCAN", "program": "dft", "energy_above_hull_meV_per_atom": 6, "magnetic_order": "ferromagnetic"}, "notes_on_the_results": {"notes": ["Its heat of solution on Ru is 1.05 eV, counted from fcc Pt (space group Fm-3m). That is for the growth of the host that favours the solute most, with a chemical potential, counted from the element at 0 K, of −1.12 eV for Ru, in equilibrium with solid Sr₅Ru₄O₁₅ (structure by analogy). The heat would be 3.66 eV on Sr, 4.60 eV on O1 and 4.88 eV on O2, in the growth that favours each. So those differences needn't be site preferences. The Pt prefers the site of Ru to that of Sr by 2.61 eV where the host is grown poorest in Ru or Sr, and the site of Ru to that of O1 by 2.43 eV where it is poorest in O. None of the compounds of Pt that were calculated would form first in that growth, so the heat at saturation is the same. The higher the heat at saturation, the less dissolves.", "With the Pt on Ru, relaxing moves the nearest atoms: 6 O by 0.04 Å outwards. The Pt stays on the site, and as nearest neighbours has 6 O at 2.03 Å. By the cell's stress and the host's bulk modulus, each atom of Pt would swell the crystal by 2.2 Å³, or 18% of a mean atom's volume. The solute is set against the supercell relaxed without it, which lies 0.08 eV under the undistorted crystal. The Pt has next to no moment. It changes the crystal's net moment by −2.09 μB.", "On Sr the Pt would change the volume by −5.6 Å³, has a moment of 1.03 μB along the host's, and has 12 O at 2.23 to 3.09 Å. On O1 it would change the volume by +18.7 Å³, ends 0.85 Å off the site, has a moment of 0.16 μB along the host's, and has 2 O at 2.24 Å and 2 Ru at 2.34 Å.", "With the Pt on O2, a check fails. One Sr lies 6.2 Å away, about as far as the supercell reaches, yet its bond to one O, which is 4.6 Å from the defect, goes from 3.03 to 2.69 Å. So the distortion may be that of the defect and its copies together, and a lone one's may differ. That bears only on a much dearer site's figure.", "No site between the atoms was calculated. Each cell was relaxed again after the Pt had been pushed 0.3 Å off its place, so that no symmetry could hold it. That gained no more than 0.02 eV. A lower form may still have been missed. Zero-point motion and the entropy of vibrations are left out.", "The remaining notes are on the crystal's structure and ground state.", "The crystal lies 6 meV per atom above another structure of this formula, one from the Materials Project in space group Pnma.", "The Ru ions lie on a symmetry axis and, by a rough count from the net moment, may have their d level partly filled, and no run started from a Jahn–Teller distortion that alternates from ion to ion. So r²SCAN could have missed a gap that needs such a distortion, or an order of the orbitals or charges.", "The ground state leaves out spin–orbit coupling, which is strong on Ru, and can change or remove the moments, and with them the order and any gap."]}, "run_times": {"this_property": ["Choice of a supercell: 2 s on 16 vCPUs (AMD EPYC).", "r²SCAN single point, 18 runs (spin-polarised): from 26 s (10 atoms, 1,296 k-points) to 14 min (60 atoms, 216 k-points) on 16 vCPUs (AMD EPYC), summing to 85 min.", "r²SCAN single point (60 atoms, 216 k-points, spin-polarised): 11 min on 32 vCPUs (AMD EPYC).", "r²SCAN relaxation in a fixed cell, 12 runs (60 atoms, 3×3×3 k-mesh, spin-polarised): from 91 s (5 steps) to 5.2 min (13 steps) on 16 vCPUs (AMD EPYC), summing to 36 min.", "Together these used 38 vCPU-hours.", "Its runs, timed or not, include those on the perfect crystal, but not any shared ones behind its elements' energies and its competing phases."]}}